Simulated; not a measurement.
{"formula": "C4H20N18O2", "space_group": "P-1", "property": "electric field gradients and quadrupole couplings", "method": {"name": "r²SCAN+rVV10", "program": "dft", "known_error": "In our tests on 74 crystals, 83 quadrupole couplings of various elements lay typically 10% from the measured ones, and within 25% four times in five, though small ones can be far off."}, "notes": ["The gradients are for atoms at rest. Vzz is the tensor's principal value of largest size. A coupling is the size of eQVzz/h, for the isotope's tabulated quadrupole moment Q (Stone, IAEA, INDC(NDS)-0833, 2021). A site's number counts its element's sites in the structure's order.", "Our tests had no ²H, and no ¹⁴N in a molecule. Where water or a CH₃, NH₃ or NH₄ group turns, a measured coupling is an average, and can be far smaller.", "The remaining notes are on the crystal's structure and ground state.", "In a crystal of molecules, the gap in r²SCAN+rVV10 was typically 35 to 45% narrower than by G₀W₀ in our tests."], "caution": "Some of these results are doubtful; see the notes after them.", "structure": {"cell": {"a": 7.493, "b": 7.369, "c": 7.949, "alpha": 79.93, "beta": 68.85, "gamma": 61.81}, "sites": [["C", "2i", 0.0615, 0.4313, 0.4239], ["C", "2i", 0.4112, 0.7018, 0.312], ["H", "2i", 0.0968, 0.8949, 0.3617], ["H", "2i", 0.0828, 0.7101, 0.1558], ["H", "2i", 0.2074, 0.823, 0.7008], ["H", "2i", 0.2068, 0.1594, 0.9787], ["H", "2i", 0.2051, 0.8492, 0.0354], ["H", "2i", 0.2581, 1.0146, 0.602], ["H", "2i", 0.2686, 0.4733, 0.7768], ["H", "2i", 0.398, 0.9912, 0.8424], ["H", "2i", 0.4097, 0.4698, 0.9152], ["H", "2i", 0.4417, 0.2866, 0.516], ["O", "2i", 0.2419, 0.0736, 0.8788], ["N", "2i", 0.0137, 0.5767, 0.7026], ["N", "2i", 0.1526, 0.2775, 0.1843], ["N", "2i", 0.2306, 0.899, 0.5809], ["N", "2i", 0.2253, 0.7777, 0.2819], ["N", "2i", 0.2191, 0.7261, 0.1226], ["N", "2i", 0.2671, 0.296, 0.3909], ["N", "2i", 0.3193, 0.2019, 0.2397], ["N", "2i", 0.4179, 0.7617, 0.4577], ["N", "2i", 0.4094, 0.4354, 0.7974]], "relaxed_in": "r²SCAN+rVV10", "starting_structure": "a calculated one from the Materials Cloud three-dimensional crystals database, as copied in the data set Massive Atomic Diversity"}, "values": {"sites": {"C1": {"Vzz_1e21_V_per_m2": -1.12, "asymmetry": 0.99}, "C2": {"Vzz_1e21_V_per_m2": 2.35, "asymmetry": 0.1}, "H1": {"Vzz_1e21_V_per_m2": 3.14, "asymmetry": 0.22, "isotope": "2H", "quadrupole_coupling_size_MHz": 0.217, "highest_NQR_line_MHz": 0.174}, "H2": {"Vzz_1e21_V_per_m2": 3.41, "asymmetry": 0.2, "isotope": "2H", "quadrupole_coupling_size_MHz": 0.236, "highest_NQR_line_MHz": 0.188}, "H3": {"Vzz_1e21_V_per_m2": 3.52, "asymmetry": 0.16, "isotope": "2H", "quadrupole_coupling_size_MHz": 0.243, "highest_NQR_line_MHz": 0.192}, "H4": {"Vzz_1e21_V_per_m2": 3.27, "asymmetry": 0.13, "isotope": "2H", "quadrupole_coupling_size_MHz": 0.226, "highest_NQR_line_MHz": 0.177}, "H5": {"Vzz_1e21_V_per_m2": 2.93, "asymmetry": 0.2, "isotope": "2H", "quadrupole_coupling_size_MHz": 0.203, "highest_NQR_line_MHz": 0.162}, "H6": {"Vzz_1e21_V_per_m2": 3.38, "asymmetry": 0.16, "isotope": "2H", "quadrupole_coupling_size_MHz": 0.233, "highest_NQR_line_MHz": 0.185}, "H7": {"Vzz_1e21_V_per_m2": 2.96, "asymmetry": 0.22, "isotope": "2H", "quadrupole_coupling_size_MHz": 0.204, "highest_NQR_line_MHz": 0.165}, "H8": {"Vzz_1e21_V_per_m2": 3.33, "asymmetry": 0.13, "isotope": "2H", "quadrupole_coupling_size_MHz": 0.23, "highest_NQR_line_MHz": 0.18}, "H9": {"Vzz_1e21_V_per_m2": 3.45, "asymmetry": 0.16, "isotope": "2H", "quadrupole_coupling_size_MHz": 0.238, "highest_NQR_line_MHz": 0.188}, "H10": {"Vzz_1e21_V_per_m2": 2.8, "asymmetry": 0.24, "isotope": "2H", "quadrupole_coupling_size_MHz": 0.194, "highest_NQR_line_MHz": 0.157}, "O": {"Vzz_1e21_V_per_m2": -12.3, "asymmetry": 0.88, "isotope": "17O", "quadrupole_coupling_size_MHz": 7.59, "highest_NQR_line_MHz": 2.05}, "N1": {"Vzz_1e21_V_per_m2": -7.84, "asymmetry": 0.52, "Vzz_axis": "at 64° to its shortest bond (to N)", "isotope": "14N", "quadrupole_coupling_size_MHz": 3.88, "highest_NQR_line_MHz": 3.41}, "N2": {"Vzz_1e21_V_per_m2": -8.25, "asymmetry": 0.6, "Vzz_axis": "at 53° to its shortest bond (to N)", "isotope": "14N", "quadrupole_coupling_size_MHz": 4.08, "highest_NQR_line_MHz": 3.67}, "N3": {"Vzz_1e21_V_per_m2": -11.5, "asymmetry": 0.78, "Vzz_axis": "at 62° to the line to its nearest atom, an H", "isotope": "14N", "quadrupole_coupling_size_MHz": 5.69, "highest_NQR_line_MHz": 5.37}, "N4": {"Vzz_1e21_V_per_m2": -11.2, "asymmetry": 0.52, "Vzz_axis": "at 86° to the line to its nearest atom, an H", "isotope": "14N", "quadrupole_coupling_size_MHz": 5.53, "highest_NQR_line_MHz": 4.87}, "N5": {"Vzz_1e21_V_per_m2": -11.6, "asymmetry": 0.9, "Vzz_axis": "at 65° to the line to its nearest atom, an H", "isotope": "14N", "quadrupole_coupling_size_MHz": 5.74, "highest_NQR_line_MHz": 5.59}, "N6": {"Vzz_1e21_V_per_m2": -7.79, "asymmetry": 0.5, "Vzz_axis": "at 41° to its shortest bond (to C)", "isotope": "14N", "quadrupole_coupling_size_MHz": 3.85, "highest_NQR_line_MHz": 3.37}, "N7": {"Vzz_1e21_V_per_m2": -8.32, "asymmetry": 0.59, "Vzz_axis": "at 53° to its shortest bond (to N)", "isotope": "14N", "quadrupole_coupling_size_MHz": 4.11, "highest_NQR_line_MHz": 3.69}, "N8": {"Vzz_1e21_V_per_m2": -11.5, "asymmetry": 0.57, "Vzz_axis": "at 89° to the line to its nearest atom, an H", "isotope": "14N", "quadrupole_coupling_size_MHz": 5.7, "highest_NQR_line_MHz": 5.1}, "N9": {"Vzz_1e21_V_per_m2": -8.0, "asymmetry": 0.42, "Vzz_axis": "at 85° to the line to its nearest atom, an H", "isotope": "14N", "quadrupole_coupling_size_MHz": 3.95, "highest_NQR_line_MHz": 3.38}}}, "ground_state": {"method": "r²SCAN+rVV10", "program": "dft", "energy_above_hull_meV_per_atom": 198, "magnetic_order": "none"}, "notes_on_the_results": {"notes": ["By Löwdin's projections, N3's p orbital along the axis of Vzz holds 1.76 electrons, and the two across it 1.17 each on average; N5's p orbital along the axis of Vzz holds 1.77 electrons, and the two across it 1.18 each on average; N8's p orbital along the axis of Vzz holds 1.67 electrons, and the two across it 1.17 each on average. These counts move charge from anions to cations, so they compare only between sites with like neighbours, and to about 0.03 electron. In our tests such counts followed large changes of a gradient, but not always those of about 10%.", "Where the asymmetry is near 1, Vzz's sign and axis say little.", "The remaining notes are on the crystal's structure and ground state.", "The crystal's relaxation moved far from the starting structure."]}, "run_times": {"this_property": ["r²SCAN+rVV10 single point with electric field gradients (44 atoms, 120 k-points): 21 s on 16 vCPUs (Intel Xeon).", "r²SCAN+rVV10 single point (44 atoms, 120 k-points): 33 s on 16 vCPUs (Intel Xeon).", "Together these used 14 vCPU-minutes."]}}